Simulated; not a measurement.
{"formula": "TaCo2Ni", "space_group": "R-3m", "property": "magnetic moments under pressure", "method": {"name": "r²SCAN, from cells of slightly less and more volume with the shape and atoms relaxed, at 0 K", "program": "dft", "known_error": "In our tests of r²SCAN on three strongly magnetic metals, the net moment's fall with pressure was within 12% of the measured one in two of them, but three times too small in YFe₂, and in 29 crystals whose d ln m/d ln V was 1 or more, another meta-GGA found no magnetic order in half, and typically differed by a factor of two in the rest."}, "notes": ["The values leave out spin–orbit coupling.", "The remaining notes are on the crystal's structure and ground state.", "r²SCAN puts the magnetic metals Cr, Fe and Co too low in energy beside many of their compounds, so one that has been made can seem unstable, most of all where that element is among its competing phases.", "r²SCAN can give a metal moments that are too large, or that the real one lacks, and can choose the wrong order."], "caution": "Some of these results are doubtful; see the notes after them.", "values": {"log_moment_slope_with_log_volume": 2.74, "hydrostatic_bulk_modulus_GPa": 246}, "structure": {"cell": {"a": 5.135, "c": 18.66}, "sites": [["Ta", "3a", 0, 0, 0], ["Ta", "6c", 0, 0, 0.2161], ["Co", "18h", 0.1574, 0.8426, 0.5565], ["Ni", "9e", 0.5, 0, 0]], "relaxed_in": "r²SCAN", "starting_structure": "a guess, made by putting other elements into another crystal's structure, and relaxing or resizing it with learned potentials"}, "ground_state": {"method": "r²SCAN", "program": "dft", "energy_above_hull_meV_per_atom": 8, "magnetic_order": "ferromagnetic", "kind_of_order_is_decided_in_this_method": false}, "notes_on_the_results": {"notes": ["With 2% less and more volume (steps of 0.02 in ln V), and the shape and atoms relaxed, in the same magnetic order, the pressure changes by +5.20 and −4.63 GPa, which is a bulk modulus of 246 GPa. Each 1% of volume changes a by 0.32% and c by 0.36%.", "The integral of the spin density's size, which is 0.51 μB per atom, changes by −4.52% when squeezed and by +6.44% when stretched, so d ln m/d ln V is 2.74. The net moment changes by −0.018 and +0.046 μB per formula unit.", "Its elastic constants didn't settle whether the structure is mechanically stable, and these results are for it with its symmetry kept.", "The remaining notes are on the crystal's structure and ground state.", "The crystal lies 8 meV per atom above another structure of this formula, one from our own calculations in space group Cmcm.", "The magnetic order is undecided, since the lowest states are too close to rank with confidence."]}, "run_times": {"this_property": ["r²SCAN relaxation in a fixed cell, 7 runs (12 atoms, 675 k-points, spin-polarised): from 14 s (1 step) to 28 s (4 steps) on 16 vCPUs (AMD EPYC), summing to 2.6 min."]}}